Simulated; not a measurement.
{"series": "XPS shifts: added H atoms in amorphous In–Ga–Zn oxides with Ga:Zn = 2:1", "what_changes": "In's share of the cations, and the rate of cooling where the members' names differ in it", "about": "These values are gathered from the members' own records, and the series may have further members that aren't given here. A pair of members is compared in the methods that have both. The methods disagree on it if two put it in opposite orders, each by more than any stated margin, and it's otherwise too close to tell if one is within that margin. Signs are counted likewise. A percentage is null where the mean size is within the margin. Agreement between methods doesn't show that they're right.", "quantities": [{"quantity": "the mean over a film of the Ga 2p shift of a metal with a share of the trapped electrons at charge −1 (with two electrons trapped on metals), with the hole, in eV", "methods_and_checks": ["Plane-wave PAW DFT in VASP 6.6.1, with the potentials In_d, Ga_d_GW, Zn, O and H, at 450 eV, in a periodic amorphous cell of about 72 metal atoms, made self-consistent at the one k-point (¼, ¼, ¼). Each run begins with a rough one in PBEsol, which in a charged cell gives a BRMIX warning, as it starts from neutral atoms. Every run is a single point at a structure that r²SCAN relaxed in our DFT code, in a cell that a learned potential had quenched. A defect's structure is a minimum from a search about one site. It needn't be the lowest there, nor its charge the stable one. The cell has one defect for about 100 O, and a uniform background cancels any charge. Its O are matched to the perfect film's by the least movement, which also names any vacant site, and a distance from the defect is from the nearest of that site and its H. r²SCAN and LAK are meta-GGAs, and HSE06 is a screened hybrid. A shift is a core electron's binding energy, as XPS sees it, less its element's mean in the perfect cell. An initial-state shift has no hole, and is that of the depth of r²SCAN's 1s level, for the metals too. A shift with the hole comes from the cost in total energy of taking an electron from one atom's O 1s, In 3d, Ga 2p or Zn 2p shell and out of the cell, while the valence electrons relax, without spin, and the atoms and the other core electrons are held. That cost less the 1s level's depth is set against its mean over eight O, or two atoms of that metal, drawn at random from the perfect cell, and the difference is added to the initial-state shift. A defect's cell is aligned with the perfect one on the levels of the half of the atoms that lie furthest from the defect. The atoms described are any hydroxyl's O, the nearest metal to any H on metal and, where electrons are trapped, the nearby metal or pair of metals whose spheres gain most s electrons in r²SCAN. Beside an H, those must also match the metals that hold the electrons in our DFT code. If that leaves no O or no metal, the most changed one is added, which is that within 4 Å whose 1s level the defect moves most, up or down. In, Ga and Zn count as bonded to O within 2.65, 2.35 and 2.5 Å, and to H within 2.45, 2.2 and 2.25, and H to O within 1.3. An initial-state shift can have the wrong sign beside a defect: in our first 450 or so defects, r²SCAN's hole added 0.4 to 1.0 eV at a hydroxyl, and took 0.3 to 1.0 eV from a metal with trapped electrons, 0.2 ± 0.1 from a hydride's metal and 0.1 ± 0.2 from an O beside a vacancy. Beside a charged defect that was alone, with no free carriers, the shifts would be roughly 0.2 eV higher for each positive charge and lower for each negative one, which can be 100% of them, and that isn't added. The few drawn atoms leave the zero of the shifts with a hole unsure by about 0.04 eV, or 8% of a shift of 0.5 eV. In five defects' cells, a cutoff of 600 eV or four k-points moved r²SCAN's shifts by at most 0.01 eV, or 2% of their mean size. Between gases, such shifts were within about 5% of those of PySCF with all electrons, though each metal had only two or three gases. No larger cell was tried, and no second code has repeated a film. Against hydroxyls' measured O 1s shifts in eight crystalline hydroxides and oxyhydroxides, r²SCAN's were 14% (0.16 eV) off on average, mostly too small, which passes our bar of 25%. LAK's and HSE06's were 12% off. In amorphous InGaZnO₄, ZnGa₂O₄ and ZnAl₂O₄, seven separations of O 1s from a metal's line, less the same in that metal's own oxide, were 92% (0.23 eV) off in r²SCAN, which misses that bar, though the sources themselves scatter by 0.1 to 0.3 eV. The shifts of metal–metal bonds in GaSe and InSe had the right sign and were 33% too small, but are too few for a test. No shift at a vacancy or a hydride was checked. Sites with no such form, which can be most of them, give no value. Two sites that lead to one form count once, and a quantity is over those that have it in all its methods. The methods share their atoms, so they can agree on a difference that is only the sample's scatter."], "members": [{"member": "In:Ga:Zn = 0:2:1, cooled at 10 K/ps", "note": "Over 39 values, with a standard error of about 0.04. In 25, the form leaves a lasting rearrangement of the film. In 8, the form lies over another that a wider search found at its site. In 39, the form is of a sort that in HSE06 is almost never as stable as charge +1, except in Ga-rich films with no In. In 1, the form relaxes to another structure in HSE06.", "r²SCAN": -0.51, "LAK": -0.51, "HSE06": -0.55}, {"member": "In:Ga:Zn = 1:2:1, cooled at 10 K/ps", "note": "Over 17 values, with a standard error of about 0.09. In 17, the form is of a sort that in HSE06 is almost never as stable as charge +1, except in Ga-rich films with no In. In 13, the form leaves a lasting rearrangement of the film. In 2, the form lies over another that a wider search found at its site. In 2, the form is shallow in r²SCAN, and may ionise in a larger cell.", "r²SCAN": -0.46, "LAK": -0.5, "HSE06": -0.51}, {"member": "In:Ga:Zn = 2:2:1, cooled at 10 K/ps", "note": "Over 10 values, with a standard error of about 0.04. In 10, the form is of a sort that in HSE06 is almost never as stable as charge +1, except in Ga-rich films with no In. In 3, the form leaves a lasting rearrangement of the film. In 3, the form is shallow in r²SCAN, and may ionise in a larger cell. In 2, the form lies over another that a wider search found at its site. In 2, the form relaxes to another structure in HSE06.", "r²SCAN": -0.57, "LAK": -0.61, "HSE06": -0.61}, {"member": "In:Ga:Zn = 3:2:1, cooled at 10 K/ps", "note": "Over 5 values, with a standard error of about 0.18. In 4, the form is shallow in r²SCAN, and may ionise in a larger cell. In 3, the form lies over another that a wider search found at its site. In 5, the form is of a sort that in HSE06 is almost never as stable as charge +1, except in Ga-rich films with no In. In 1, the form relaxes to another structure in HSE06. In 2, the form leaves a lasting rearrangement of the film.", "r²SCAN": -0.76, "LAK": -0.82, "HSE06": -0.87}], "agreement": {"margin": 0.25, "all methods": {"on_each_member's_sign": {"agree": 4, "disagree": 0}, "on_each_pair's_order": {"agree": 1, "disagree": 0, "too_close_to_tell": 5}}, "LAK against r²SCAN": {"on_each_member's_sign": {"agree": 4, "disagree": 0}, "on_each_pair's_order": {"agree": 1, "disagree": 0, "too_close_to_tell": 5}, "mean_difference": -0.035, "mean_absolute_difference_as_percent_of_the_mean_size": 6.1, "mean_absolute_difference_in_changes_between_members_as_percent_of_their_mean_size": null}, "HSE06 against r²SCAN": {"on_each_member's_sign": {"agree": 4, "disagree": 0}, "on_each_pair's_order": {"agree": 1, "disagree": 0, "too_close_to_tell": 5}, "mean_difference": -0.06, "mean_absolute_difference_as_percent_of_the_mean_size": 10.4, "mean_absolute_difference_in_changes_between_members_as_percent_of_their_mean_size": null}}}, {"quantity": "the mean over a film of the Ga 2p shift of the most changed metal within 4 Å at charge +1, with the hole, in eV", "methods_and_checks": ["Plane-wave PAW DFT in VASP 6.6.1, with the potentials In_d, Ga_d_GW, Zn, O and H, at 450 eV, in a periodic amorphous cell of about 72 metal atoms, made self-consistent at the one k-point (¼, ¼, ¼). Each run begins with a rough one in PBEsol, which in a charged cell gives a BRMIX warning, as it starts from neutral atoms. Every run is a single point at a structure that r²SCAN relaxed in our DFT code, in a cell that a learned potential had quenched. A defect's structure is a minimum from a search about one site. It needn't be the lowest there, nor its charge the stable one. The cell has one defect for about 100 O, and a uniform background cancels any charge. Its O are matched to the perfect film's by the least movement, which also names any vacant site, and a distance from the defect is from the nearest of that site and its H. r²SCAN and LAK are meta-GGAs, and HSE06 is a screened hybrid. A shift is a core electron's binding energy, as XPS sees it, less its element's mean in the perfect cell. An initial-state shift has no hole, and is that of the depth of r²SCAN's 1s level, for the metals too. A shift with the hole comes from the cost in total energy of taking an electron from one atom's O 1s, In 3d, Ga 2p or Zn 2p shell and out of the cell, while the valence electrons relax, without spin, and the atoms and the other core electrons are held. That cost less the 1s level's depth is set against its mean over eight O, or two atoms of that metal, drawn at random from the perfect cell, and the difference is added to the initial-state shift. A defect's cell is aligned with the perfect one on the levels of the half of the atoms that lie furthest from the defect. The atoms described are any hydroxyl's O, the nearest metal to any H on metal and, where electrons are trapped, the nearby metal or pair of metals whose spheres gain most s electrons in r²SCAN. Beside an H, those must also match the metals that hold the electrons in our DFT code. If that leaves no O or no metal, the most changed one is added, which is that within 4 Å whose 1s level the defect moves most, up or down. In, Ga and Zn count as bonded to O within 2.65, 2.35 and 2.5 Å, and to H within 2.45, 2.2 and 2.25, and H to O within 1.3. An initial-state shift can have the wrong sign beside a defect: in our first 450 or so defects, r²SCAN's hole added 0.4 to 1.0 eV at a hydroxyl, and took 0.3 to 1.0 eV from a metal with trapped electrons, 0.2 ± 0.1 from a hydride's metal and 0.1 ± 0.2 from an O beside a vacancy. Beside a charged defect that was alone, with no free carriers, the shifts would be roughly 0.2 eV higher for each positive charge and lower for each negative one, which can be 100% of them, and that isn't added. The few drawn atoms leave the zero of the shifts with a hole unsure by about 0.04 eV, or 8% of a shift of 0.5 eV. In five defects' cells, a cutoff of 600 eV or four k-points moved r²SCAN's shifts by at most 0.01 eV, or 2% of their mean size. Between gases, such shifts were within about 5% of those of PySCF with all electrons, though each metal had only two or three gases. No larger cell was tried, and no second code has repeated a film. Against hydroxyls' measured O 1s shifts in eight crystalline hydroxides and oxyhydroxides, r²SCAN's were 14% (0.16 eV) off on average, mostly too small, which passes our bar of 25%. LAK's and HSE06's were 12% off. In amorphous InGaZnO₄, ZnGa₂O₄ and ZnAl₂O₄, seven separations of O 1s from a metal's line, less the same in that metal's own oxide, were 92% (0.23 eV) off in r²SCAN, which misses that bar, though the sources themselves scatter by 0.1 to 0.3 eV. The shifts of metal–metal bonds in GaSe and InSe had the right sign and were 33% too small, but are too few for a test. No shift at a vacancy or a hydride was checked. Sites with no such form, which can be most of them, give no value. Two sites that lead to one form count once, and a quantity is over those that have it in all its methods. The methods share their atoms, so they can agree on a difference that is only the sample's scatter."], "members": [{"member": "In:Ga:Zn = 0:2:1, cooled at 10 K/ps", "note": "Over 19 values, with a standard error of about 0.08. In 7, the form leaves a lasting rearrangement of the film. In 1, the form lies over another that a wider search found at its site.", "HSE06": 0.2}, {"member": "In:Ga:Zn = 1:2:1, cooled at 10 K/ps", "note": "Over 9 values, with a standard error of about 0.11. In 1, the form leaves a lasting rearrangement of the film.", "LAK": 0.2}, {"member": "In:Ga:Zn = 2:2:1, cooled at 10 K/ps", "note": "Over 11 values, with a standard error of about 0.09. In 3, the form leaves a lasting rearrangement of the film.", "LAK": 0.4, "HSE06": 0.41}, {"member": "In:Ga:Zn = 3:2:1, cooled at 10 K/ps", "note": "Over 16 values, with a standard error of about 0.06. In 1, the form leaves a lasting rearrangement of the film. In 1, the form lies over another that a wider search found at its site.", "LAK": 0.2}]}, {"quantity": "the mean over a film of the Ga 2p shift of the nearest metal to an H on metal at charge −1, with the hole, in eV", "methods_and_checks": ["Plane-wave PAW DFT in VASP 6.6.1, with the potentials In_d, Ga_d_GW, Zn, O and H, at 450 eV, in a periodic amorphous cell of about 72 metal atoms, made self-consistent at the one k-point (¼, ¼, ¼). Each run begins with a rough one in PBEsol, which in a charged cell gives a BRMIX warning, as it starts from neutral atoms. Every run is a single point at a structure that r²SCAN relaxed in our DFT code, in a cell that a learned potential had quenched. A defect's structure is a minimum from a search about one site. It needn't be the lowest there, nor its charge the stable one. The cell has one defect for about 100 O, and a uniform background cancels any charge. Its O are matched to the perfect film's by the least movement, which also names any vacant site, and a distance from the defect is from the nearest of that site and its H. r²SCAN and LAK are meta-GGAs, and HSE06 is a screened hybrid. A shift is a core electron's binding energy, as XPS sees it, less its element's mean in the perfect cell. An initial-state shift has no hole, and is that of the depth of r²SCAN's 1s level, for the metals too. A shift with the hole comes from the cost in total energy of taking an electron from one atom's O 1s, In 3d, Ga 2p or Zn 2p shell and out of the cell, while the valence electrons relax, without spin, and the atoms and the other core electrons are held. That cost less the 1s level's depth is set against its mean over eight O, or two atoms of that metal, drawn at random from the perfect cell, and the difference is added to the initial-state shift. A defect's cell is aligned with the perfect one on the levels of the half of the atoms that lie furthest from the defect. The atoms described are any hydroxyl's O, the nearest metal to any H on metal and, where electrons are trapped, the nearby metal or pair of metals whose spheres gain most s electrons in r²SCAN. Beside an H, those must also match the metals that hold the electrons in our DFT code. If that leaves no O or no metal, the most changed one is added, which is that within 4 Å whose 1s level the defect moves most, up or down. In, Ga and Zn count as bonded to O within 2.65, 2.35 and 2.5 Å, and to H within 2.45, 2.2 and 2.25, and H to O within 1.3. An initial-state shift can have the wrong sign beside a defect: in our first 450 or so defects, r²SCAN's hole added 0.4 to 1.0 eV at a hydroxyl, and took 0.3 to 1.0 eV from a metal with trapped electrons, 0.2 ± 0.1 from a hydride's metal and 0.1 ± 0.2 from an O beside a vacancy. Beside a charged defect that was alone, with no free carriers, the shifts would be roughly 0.2 eV higher for each positive charge and lower for each negative one, which can be 100% of them, and that isn't added. The few drawn atoms leave the zero of the shifts with a hole unsure by about 0.04 eV, or 8% of a shift of 0.5 eV. In five defects' cells, a cutoff of 600 eV or four k-points moved r²SCAN's shifts by at most 0.01 eV, or 2% of their mean size. Between gases, such shifts were within about 5% of those of PySCF with all electrons, though each metal had only two or three gases. No larger cell was tried, and no second code has repeated a film. Against hydroxyls' measured O 1s shifts in eight crystalline hydroxides and oxyhydroxides, r²SCAN's were 14% (0.16 eV) off on average, mostly too small, which passes our bar of 25%. LAK's and HSE06's were 12% off. In amorphous InGaZnO₄, ZnGa₂O₄ and ZnAl₂O₄, seven separations of O 1s from a metal's line, less the same in that metal's own oxide, were 92% (0.23 eV) off in r²SCAN, which misses that bar, though the sources themselves scatter by 0.1 to 0.3 eV. The shifts of metal–metal bonds in GaSe and InSe had the right sign and were 33% too small, but are too few for a test. No shift at a vacancy or a hydride was checked. Sites with no such form, which can be most of them, give no value. Two sites that lead to one form count once, and a quantity is over those that have it in all its methods. The methods share their atoms, so they can agree on a difference that is only the sample's scatter."], "members": [{"member": "In:Ga:Zn = 0:2:1, cooled at 10 K/ps", "note": "Over 24 values, with a standard error of about 0.07. In 10, the form leaves a lasting rearrangement of the film. In 24, the form is of a sort that usually isn't the lowest at this charge.", "r²SCAN": -0.27, "LAK": -0.26, "HSE06": -0.3}, {"member": "In:Ga:Zn = 1:2:1, cooled at 10 K/ps", "note": "Over 15 values, with a standard error of about 0.08. In 9, the form leaves a lasting rearrangement of the film. In 15, the form is of a sort that usually isn't the lowest at this charge.", "r²SCAN": -0.3, "LAK": -0.29, "HSE06": -0.33}, {"member": "In:Ga:Zn = 2:2:1, cooled at 10 K/ps", "note": "Over 10 values, with a standard error of about 0.08. In 10, the form is of a sort that usually isn't the lowest at this charge. In 4, the form leaves a lasting rearrangement of the film."}, {"member": "In:Ga:Zn = 3:2:1, cooled at 10 K/ps", "note": "Over 9 values, with a standard error of about 0.05. In 3, the form leaves a lasting rearrangement of the film. In 9, the form is of a sort that usually isn't the lowest at this charge."}]}, {"quantity": "the mean over a film of the O 1s shift of a hydroxyl's O at charge +1, with the hole, in eV", "methods_and_checks": ["Plane-wave PAW DFT in VASP 6.6.1, with the potentials In_d, Ga_d_GW, Zn, O and H, at 450 eV, in a periodic amorphous cell of about 72 metal atoms, made self-consistent at the one k-point (¼, ¼, ¼). Each run begins with a rough one in PBEsol, which in a charged cell gives a BRMIX warning, as it starts from neutral atoms. Every run is a single point at a structure that r²SCAN relaxed in our DFT code, in a cell that a learned potential had quenched. A defect's structure is a minimum from a search about one site. It needn't be the lowest there, nor its charge the stable one. The cell has one defect for about 100 O, and a uniform background cancels any charge. Its O are matched to the perfect film's by the least movement, which also names any vacant site, and a distance from the defect is from the nearest of that site and its H. r²SCAN and LAK are meta-GGAs, and HSE06 is a screened hybrid. A shift is a core electron's binding energy, as XPS sees it, less its element's mean in the perfect cell. An initial-state shift has no hole, and is that of the depth of r²SCAN's 1s level, for the metals too. A shift with the hole comes from the cost in total energy of taking an electron from one atom's O 1s, In 3d, Ga 2p or Zn 2p shell and out of the cell, while the valence electrons relax, without spin, and the atoms and the other core electrons are held. That cost less the 1s level's depth is set against its mean over eight O, or two atoms of that metal, drawn at random from the perfect cell, and the difference is added to the initial-state shift. A defect's cell is aligned with the perfect one on the levels of the half of the atoms that lie furthest from the defect. The atoms described are any hydroxyl's O, the nearest metal to any H on metal and, where electrons are trapped, the nearby metal or pair of metals whose spheres gain most s electrons in r²SCAN. Beside an H, those must also match the metals that hold the electrons in our DFT code. If that leaves no O or no metal, the most changed one is added, which is that within 4 Å whose 1s level the defect moves most, up or down. In, Ga and Zn count as bonded to O within 2.65, 2.35 and 2.5 Å, and to H within 2.45, 2.2 and 2.25, and H to O within 1.3. An initial-state shift can have the wrong sign beside a defect: in our first 450 or so defects, r²SCAN's hole added 0.4 to 1.0 eV at a hydroxyl, and took 0.3 to 1.0 eV from a metal with trapped electrons, 0.2 ± 0.1 from a hydride's metal and 0.1 ± 0.2 from an O beside a vacancy. Beside a charged defect that was alone, with no free carriers, the shifts would be roughly 0.2 eV higher for each positive charge and lower for each negative one, which can be 100% of them, and that isn't added. The few drawn atoms leave the zero of the shifts with a hole unsure by about 0.04 eV, or 8% of a shift of 0.5 eV. In five defects' cells, a cutoff of 600 eV or four k-points moved r²SCAN's shifts by at most 0.01 eV, or 2% of their mean size. Between gases, such shifts were within about 5% of those of PySCF with all electrons, though each metal had only two or three gases. No larger cell was tried, and no second code has repeated a film. Against hydroxyls' measured O 1s shifts in eight crystalline hydroxides and oxyhydroxides, r²SCAN's were 14% (0.16 eV) off on average, mostly too small, which passes our bar of 25%. LAK's and HSE06's were 12% off. In amorphous InGaZnO₄, ZnGa₂O₄ and ZnAl₂O₄, seven separations of O 1s from a metal's line, less the same in that metal's own oxide, were 92% (0.23 eV) off in r²SCAN, which misses that bar, though the sources themselves scatter by 0.1 to 0.3 eV. The shifts of metal–metal bonds in GaSe and InSe had the right sign and were 33% too small, but are too few for a test. No shift at a vacancy or a hydride was checked. Sites with no such form, which can be most of them, give no value. Two sites that lead to one form count once, and a quantity is over those that have it in all its methods. The methods share their atoms, so they can agree on a difference that is only the sample's scatter."], "members": [{"member": "In:Ga:Zn = 0:2:1, cooled at 10 K/ps", "note": "Over 32 values, with a standard error of about 0.08. In 13, the form leaves a lasting rearrangement of the film. In 1, the form lies over another that a wider search found at its site.", "r²SCAN": 1.27, "LAK": 1.39, "HSE06": 1.29}, {"member": "In:Ga:Zn = 1:2:1, cooled at 10 K/ps", "note": "Over 32 values, with a standard error of about 0.08. In 2, the form lies over another that a wider search found at its site. In 7, the form leaves a lasting rearrangement of the film.", "r²SCAN": 1.49, "LAK": 1.61, "HSE06": 1.51}, {"member": "In:Ga:Zn = 2:2:1, cooled at 10 K/ps", "note": "Over 33 values, with a standard error of about 0.07. In 10, the form leaves a lasting rearrangement of the film. In 3, the form lies over another that a wider search found at its site.", "r²SCAN": 1.37, "LAK": 1.5, "HSE06": 1.38}, {"member": "In:Ga:Zn = 3:2:1, cooled at 10 K/ps", "note": "Over 32 values, with a standard error of about 0.07. In 4, the form leaves a lasting rearrangement of the film. In 1, the form lies over another that a wider search found at its site.", "r²SCAN": 1.41, "LAK": 1.55, "HSE06": 1.43}], "agreement": {"margin": 0.11, "all methods": {"on_each_member's_sign": {"agree": 4, "disagree": 0}, "on_each_pair's_order": {"agree": 2, "disagree": 0, "too_close_to_tell": 4}}, "LAK against r²SCAN": {"on_each_member's_sign": {"agree": 4, "disagree": 0}, "on_each_pair's_order": {"agree": 2, "disagree": 0, "too_close_to_tell": 4}, "mean_difference": 0.128, "mean_absolute_difference_as_percent_of_the_mean_size": 9.2}, "HSE06 against r²SCAN": {"on_each_member's_sign": {"agree": 4, "disagree": 0}, "on_each_pair's_order": {"agree": 3, "disagree": 0, "too_close_to_tell": 3}, "mean_difference": 0.0175, "mean_absolute_difference_as_percent_of_the_mean_size": 1.3, "mean_absolute_difference_in_changes_between_members_as_percent_of_their_mean_size": 4.3}}}, {"quantity": "the mean over a film of the O 1s shift of a hydroxyl's O at charge −1 (with two electrons trapped on metals), with the hole, in eV", "methods_and_checks": ["Plane-wave PAW DFT in VASP 6.6.1, with the potentials In_d, Ga_d_GW, Zn, O and H, at 450 eV, in a periodic amorphous cell of about 72 metal atoms, made self-consistent at the one k-point (¼, ¼, ¼). Each run begins with a rough one in PBEsol, which in a charged cell gives a BRMIX warning, as it starts from neutral atoms. Every run is a single point at a structure that r²SCAN relaxed in our DFT code, in a cell that a learned potential had quenched. A defect's structure is a minimum from a search about one site. It needn't be the lowest there, nor its charge the stable one. The cell has one defect for about 100 O, and a uniform background cancels any charge. Its O are matched to the perfect film's by the least movement, which also names any vacant site, and a distance from the defect is from the nearest of that site and its H. r²SCAN and LAK are meta-GGAs, and HSE06 is a screened hybrid. A shift is a core electron's binding energy, as XPS sees it, less its element's mean in the perfect cell. An initial-state shift has no hole, and is that of the depth of r²SCAN's 1s level, for the metals too. A shift with the hole comes from the cost in total energy of taking an electron from one atom's O 1s, In 3d, Ga 2p or Zn 2p shell and out of the cell, while the valence electrons relax, without spin, and the atoms and the other core electrons are held. That cost less the 1s level's depth is set against its mean over eight O, or two atoms of that metal, drawn at random from the perfect cell, and the difference is added to the initial-state shift. A defect's cell is aligned with the perfect one on the levels of the half of the atoms that lie furthest from the defect. The atoms described are any hydroxyl's O, the nearest metal to any H on metal and, where electrons are trapped, the nearby metal or pair of metals whose spheres gain most s electrons in r²SCAN. Beside an H, those must also match the metals that hold the electrons in our DFT code. If that leaves no O or no metal, the most changed one is added, which is that within 4 Å whose 1s level the defect moves most, up or down. In, Ga and Zn count as bonded to O within 2.65, 2.35 and 2.5 Å, and to H within 2.45, 2.2 and 2.25, and H to O within 1.3. An initial-state shift can have the wrong sign beside a defect: in our first 450 or so defects, r²SCAN's hole added 0.4 to 1.0 eV at a hydroxyl, and took 0.3 to 1.0 eV from a metal with trapped electrons, 0.2 ± 0.1 from a hydride's metal and 0.1 ± 0.2 from an O beside a vacancy. Beside a charged defect that was alone, with no free carriers, the shifts would be roughly 0.2 eV higher for each positive charge and lower for each negative one, which can be 100% of them, and that isn't added. The few drawn atoms leave the zero of the shifts with a hole unsure by about 0.04 eV, or 8% of a shift of 0.5 eV. In five defects' cells, a cutoff of 600 eV or four k-points moved r²SCAN's shifts by at most 0.01 eV, or 2% of their mean size. Between gases, such shifts were within about 5% of those of PySCF with all electrons, though each metal had only two or three gases. No larger cell was tried, and no second code has repeated a film. Against hydroxyls' measured O 1s shifts in eight crystalline hydroxides and oxyhydroxides, r²SCAN's were 14% (0.16 eV) off on average, mostly too small, which passes our bar of 25%. LAK's and HSE06's were 12% off. In amorphous InGaZnO₄, ZnGa₂O₄ and ZnAl₂O₄, seven separations of O 1s from a metal's line, less the same in that metal's own oxide, were 92% (0.23 eV) off in r²SCAN, which misses that bar, though the sources themselves scatter by 0.1 to 0.3 eV. The shifts of metal–metal bonds in GaSe and InSe had the right sign and were 33% too small, but are too few for a test. No shift at a vacancy or a hydride was checked. Sites with no such form, which can be most of them, give no value. Two sites that lead to one form count once, and a quantity is over those that have it in all its methods. The methods share their atoms, so they can agree on a difference that is only the sample's scatter."], "members": [{"member": "In:Ga:Zn = 0:2:1, cooled at 10 K/ps", "note": "Over 34 values, with a standard error of about 0.09. In 21, the form leaves a lasting rearrangement of the film. In 6, the form lies over another that a wider search found at its site. In 34, the form is of a sort that in HSE06 is almost never as stable as charge +1, except in Ga-rich films with no In. In 2, the form is shallow in r²SCAN, and may ionise in a larger cell. In 1, the form relaxes to another structure in HSE06.", "r²SCAN": 0.92, "LAK": 1.03, "HSE06": 0.92}, {"member": "In:Ga:Zn = 1:2:1, cooled at 10 K/ps", "note": "Over 33 values, with a standard error of about 0.10. In 33, the form is of a sort that in HSE06 is almost never as stable as charge +1, except in Ga-rich films with no In. In 22, the form leaves a lasting rearrangement of the film. In 4, the form lies over another that a wider search found at its site. In 12, the form is shallow in r²SCAN, and may ionise in a larger cell.", "r²SCAN": 1.03, "LAK": 1.14, "HSE06": 1.01}, {"member": "In:Ga:Zn = 2:2:1, cooled at 10 K/ps", "note": "Over 33 values, with a standard error of about 0.09. In 10, the form is shallow in r²SCAN, and may ionise in a larger cell. In 33, the form is of a sort that in HSE06 is almost never as stable as charge +1, except in Ga-rich films with no In. In 14, the form leaves a lasting rearrangement of the film. In 7, the form lies over another that a wider search found at its site. In 4, the form relaxes to another structure in HSE06.", "r²SCAN": 0.98, "LAK": 1.09, "HSE06": 0.97}, {"member": "In:Ga:Zn = 3:2:1, cooled at 10 K/ps", "note": "Over 32 values, with a standard error of about 0.09. In 32, the form is of a sort that in HSE06 is almost never as stable as charge +1, except in Ga-rich films with no In. In 13, the form leaves a lasting rearrangement of the film. In 21, the form is shallow in r²SCAN, and may ionise in a larger cell. In 13, the form lies over another that a wider search found at its site. In 1, the form relaxes to another structure in HSE06.", "r²SCAN": 1.14, "LAK": 1.24, "HSE06": 1.12}], "agreement": {"all methods": {"on_each_member's_sign": {"agree": 4, "disagree": 0}, "on_each_pair's_order": {"agree": 1, "disagree": 0, "too_close_to_tell": 5}}, "LAK against r²SCAN": {"on_each_member's_sign": {"agree": 4, "disagree": 0}, "on_each_pair's_order": {"agree": 1, "disagree": 0, "too_close_to_tell": 5}, "mean_difference": 0.108, "mean_absolute_difference_as_percent_of_the_mean_size": 10.6, "mean_absolute_difference_in_changes_between_members_as_percent_of_their_mean_size": null}, "HSE06 against r²SCAN": {"on_each_member's_sign": {"agree": 4, "disagree": 0}, "on_each_pair's_order": {"agree": 1, "disagree": 0, "too_close_to_tell": 5}, "mean_difference": -0.0125, "mean_absolute_difference_as_percent_of_the_mean_size": 1.2, "mean_absolute_difference_in_changes_between_members_as_percent_of_their_mean_size": null}}}, {"quantity": "the mean over a film of the O 1s shift of the most changed O within 4 Å at charge −1, with the hole, in eV", "methods_and_checks": ["Plane-wave PAW DFT in VASP 6.6.1, with the potentials In_d, Ga_d_GW, Zn, O and H, at 450 eV, in a periodic amorphous cell of about 72 metal atoms, made self-consistent at the one k-point (¼, ¼, ¼). Each run begins with a rough one in PBEsol, which in a charged cell gives a BRMIX warning, as it starts from neutral atoms. Every run is a single point at a structure that r²SCAN relaxed in our DFT code, in a cell that a learned potential had quenched. A defect's structure is a minimum from a search about one site. It needn't be the lowest there, nor its charge the stable one. The cell has one defect for about 100 O, and a uniform background cancels any charge. Its O are matched to the perfect film's by the least movement, which also names any vacant site, and a distance from the defect is from the nearest of that site and its H. r²SCAN and LAK are meta-GGAs, and HSE06 is a screened hybrid. A shift is a core electron's binding energy, as XPS sees it, less its element's mean in the perfect cell. An initial-state shift has no hole, and is that of the depth of r²SCAN's 1s level, for the metals too. A shift with the hole comes from the cost in total energy of taking an electron from one atom's O 1s, In 3d, Ga 2p or Zn 2p shell and out of the cell, while the valence electrons relax, without spin, and the atoms and the other core electrons are held. That cost less the 1s level's depth is set against its mean over eight O, or two atoms of that metal, drawn at random from the perfect cell, and the difference is added to the initial-state shift. A defect's cell is aligned with the perfect one on the levels of the half of the atoms that lie furthest from the defect. The atoms described are any hydroxyl's O, the nearest metal to any H on metal and, where electrons are trapped, the nearby metal or pair of metals whose spheres gain most s electrons in r²SCAN. Beside an H, those must also match the metals that hold the electrons in our DFT code. If that leaves no O or no metal, the most changed one is added, which is that within 4 Å whose 1s level the defect moves most, up or down. In, Ga and Zn count as bonded to O within 2.65, 2.35 and 2.5 Å, and to H within 2.45, 2.2 and 2.25, and H to O within 1.3. An initial-state shift can have the wrong sign beside a defect: in our first 450 or so defects, r²SCAN's hole added 0.4 to 1.0 eV at a hydroxyl, and took 0.3 to 1.0 eV from a metal with trapped electrons, 0.2 ± 0.1 from a hydride's metal and 0.1 ± 0.2 from an O beside a vacancy. Beside a charged defect that was alone, with no free carriers, the shifts would be roughly 0.2 eV higher for each positive charge and lower for each negative one, which can be 100% of them, and that isn't added. The few drawn atoms leave the zero of the shifts with a hole unsure by about 0.04 eV, or 8% of a shift of 0.5 eV. In five defects' cells, a cutoff of 600 eV or four k-points moved r²SCAN's shifts by at most 0.01 eV, or 2% of their mean size. Between gases, such shifts were within about 5% of those of PySCF with all electrons, though each metal had only two or three gases. No larger cell was tried, and no second code has repeated a film. Against hydroxyls' measured O 1s shifts in eight crystalline hydroxides and oxyhydroxides, r²SCAN's were 14% (0.16 eV) off on average, mostly too small, which passes our bar of 25%. LAK's and HSE06's were 12% off. In amorphous InGaZnO₄, ZnGa₂O₄ and ZnAl₂O₄, seven separations of O 1s from a metal's line, less the same in that metal's own oxide, were 92% (0.23 eV) off in r²SCAN, which misses that bar, though the sources themselves scatter by 0.1 to 0.3 eV. The shifts of metal–metal bonds in GaSe and InSe had the right sign and were 33% too small, but are too few for a test. No shift at a vacancy or a hydride was checked. Sites with no such form, which can be most of them, give no value. Two sites that lead to one form count once, and a quantity is over those that have it in all its methods. The methods share their atoms, so they can agree on a difference that is only the sample's scatter."], "members": [{"member": "In:Ga:Zn = 0:2:1, cooled at 10 K/ps", "note": "Over 32 values, with a standard error of about 0.08. In 14, the form leaves a lasting rearrangement of the film. In 32, the form is of a sort that usually isn't the lowest at this charge.", "r²SCAN": -0.3, "LAK": -0.3, "HSE06": -0.31}, {"member": "In:Ga:Zn = 1:2:1, cooled at 10 K/ps", "note": "Over 31 values, with a standard error of about 0.08. In 17, the form leaves a lasting rearrangement of the film. In 31, the form is of a sort that usually isn't the lowest at this charge.", "LAK": -0.24, "HSE06": -0.25}, {"member": "In:Ga:Zn = 2:2:1, cooled at 10 K/ps", "note": "Over 32 values, with a standard error of about 0.08. In 32, the form is of a sort that usually isn't the lowest at this charge. In 12, the form leaves a lasting rearrangement of the film. In 1, the form relaxes to another structure in HSE06."}, {"member": "In:Ga:Zn = 3:2:1, cooled at 10 K/ps", "note": "Over 32 values, with a standard error of about 0.07. In 1, the form lies over another that a wider search found at its site. In 32, the form is of a sort that usually isn't the lowest at this charge. In 9, the form leaves a lasting rearrangement of the film. In 1, the form relaxes to another structure in HSE06.", "LAK": -0.24}]}, {"quantity": "the mean over a film of the Zn 2p shift of a metal with a share of the trapped electrons at charge −1 (with two electrons trapped on metals), with the hole, in eV", "methods_and_checks": ["Plane-wave PAW DFT in VASP 6.6.1, with the potentials In_d, Ga_d_GW, Zn, O and H, at 450 eV, in a periodic amorphous cell of about 72 metal atoms, made self-consistent at the one k-point (¼, ¼, ¼). Each run begins with a rough one in PBEsol, which in a charged cell gives a BRMIX warning, as it starts from neutral atoms. Every run is a single point at a structure that r²SCAN relaxed in our DFT code, in a cell that a learned potential had quenched. A defect's structure is a minimum from a search about one site. It needn't be the lowest there, nor its charge the stable one. The cell has one defect for about 100 O, and a uniform background cancels any charge. Its O are matched to the perfect film's by the least movement, which also names any vacant site, and a distance from the defect is from the nearest of that site and its H. r²SCAN and LAK are meta-GGAs, and HSE06 is a screened hybrid. A shift is a core electron's binding energy, as XPS sees it, less its element's mean in the perfect cell. An initial-state shift has no hole, and is that of the depth of r²SCAN's 1s level, for the metals too. A shift with the hole comes from the cost in total energy of taking an electron from one atom's O 1s, In 3d, Ga 2p or Zn 2p shell and out of the cell, while the valence electrons relax, without spin, and the atoms and the other core electrons are held. That cost less the 1s level's depth is set against its mean over eight O, or two atoms of that metal, drawn at random from the perfect cell, and the difference is added to the initial-state shift. A defect's cell is aligned with the perfect one on the levels of the half of the atoms that lie furthest from the defect. The atoms described are any hydroxyl's O, the nearest metal to any H on metal and, where electrons are trapped, the nearby metal or pair of metals whose spheres gain most s electrons in r²SCAN. Beside an H, those must also match the metals that hold the electrons in our DFT code. If that leaves no O or no metal, the most changed one is added, which is that within 4 Å whose 1s level the defect moves most, up or down. In, Ga and Zn count as bonded to O within 2.65, 2.35 and 2.5 Å, and to H within 2.45, 2.2 and 2.25, and H to O within 1.3. An initial-state shift can have the wrong sign beside a defect: in our first 450 or so defects, r²SCAN's hole added 0.4 to 1.0 eV at a hydroxyl, and took 0.3 to 1.0 eV from a metal with trapped electrons, 0.2 ± 0.1 from a hydride's metal and 0.1 ± 0.2 from an O beside a vacancy. Beside a charged defect that was alone, with no free carriers, the shifts would be roughly 0.2 eV higher for each positive charge and lower for each negative one, which can be 100% of them, and that isn't added. The few drawn atoms leave the zero of the shifts with a hole unsure by about 0.04 eV, or 8% of a shift of 0.5 eV. In five defects' cells, a cutoff of 600 eV or four k-points moved r²SCAN's shifts by at most 0.01 eV, or 2% of their mean size. Between gases, such shifts were within about 5% of those of PySCF with all electrons, though each metal had only two or three gases. No larger cell was tried, and no second code has repeated a film. Against hydroxyls' measured O 1s shifts in eight crystalline hydroxides and oxyhydroxides, r²SCAN's were 14% (0.16 eV) off on average, mostly too small, which passes our bar of 25%. LAK's and HSE06's were 12% off. In amorphous InGaZnO₄, ZnGa₂O₄ and ZnAl₂O₄, seven separations of O 1s from a metal's line, less the same in that metal's own oxide, were 92% (0.23 eV) off in r²SCAN, which misses that bar, though the sources themselves scatter by 0.1 to 0.3 eV. The shifts of metal–metal bonds in GaSe and InSe had the right sign and were 33% too small, but are too few for a test. No shift at a vacancy or a hydride was checked. Sites with no such form, which can be most of them, give no value. Two sites that lead to one form count once, and a quantity is over those that have it in all its methods. The methods share their atoms, so they can agree on a difference that is only the sample's scatter."], "members": [{"member": "In:Ga:Zn = 0:2:1, cooled at 10 K/ps", "note": "Over 21 values, with a standard error of about 0.07. In 11, the form leaves a lasting rearrangement of the film. In 2, the form lies over another that a wider search found at its site. In 21, the form is of a sort that in HSE06 is almost never as stable as charge +1, except in Ga-rich films with no In. In 4, the form is shallow in r²SCAN, and may ionise in a larger cell. In 1, the form relaxes to another structure in HSE06.", "r²SCAN": -0.27, "LAK": -0.3, "HSE06": -0.35}, {"member": "In:Ga:Zn = 1:2:1, cooled at 10 K/ps", "note": "Over 10 values, with a standard error of about 0.10. In 10, the form is of a sort that in HSE06 is almost never as stable as charge +1, except in Ga-rich films with no In. In 4, the form leaves a lasting rearrangement of the film. In 3, the form is shallow in r²SCAN, and may ionise in a larger cell.", "r²SCAN": -0.22, "LAK": -0.27, "HSE06": -0.29}, {"member": "In:Ga:Zn = 2:2:1, cooled at 10 K/ps", "note": "Over 6 values, with a standard error of about 0.03. In 3, the form leaves a lasting rearrangement of the film. In 6, the form is of a sort that in HSE06 is almost never as stable as charge +1, except in Ga-rich films with no In. In 3, the form is shallow in r²SCAN, and may ionise in a larger cell. In 1, the form lies over another that a wider search found at its site. In 1, the form relaxes to another structure in HSE06.", "r²SCAN": -0.2, "LAK": -0.27, "HSE06": -0.27}], "agreement": {"margin": 0.14, "all methods": {"on_each_member's_sign": {"agree": 3, "disagree": 0}, "on_each_pair's_order": {"agree": 0, "disagree": 0, "too_close_to_tell": 3}}, "LAK against r²SCAN": {"on_each_member's_sign": {"agree": 3, "disagree": 0}, "on_each_pair's_order": {"agree": 0, "disagree": 0, "too_close_to_tell": 3}, "mean_difference": -0.05, "mean_absolute_difference_as_percent_of_the_mean_size": 21.7, "mean_absolute_difference_in_changes_between_members_as_percent_of_their_mean_size": null}, "HSE06 against r²SCAN": {"on_each_member's_sign": {"agree": 3, "disagree": 0}, "on_each_pair's_order": {"agree": 0, "disagree": 0, "too_close_to_tell": 3}, "mean_difference": -0.0733, "mean_absolute_difference_as_percent_of_the_mean_size": 31.9, "mean_absolute_difference_in_changes_between_members_as_percent_of_their_mean_size": null}}}, {"quantity": "the mean over a film of the Zn 2p shift of the most changed metal within 4 Å at charge +1, with the hole, in eV", "methods_and_checks": ["Plane-wave PAW DFT in VASP 6.6.1, with the potentials In_d, Ga_d_GW, Zn, O and H, at 450 eV, in a periodic amorphous cell of about 72 metal atoms, made self-consistent at the one k-point (¼, ¼, ¼). Each run begins with a rough one in PBEsol, which in a charged cell gives a BRMIX warning, as it starts from neutral atoms. Every run is a single point at a structure that r²SCAN relaxed in our DFT code, in a cell that a learned potential had quenched. A defect's structure is a minimum from a search about one site. It needn't be the lowest there, nor its charge the stable one. The cell has one defect for about 100 O, and a uniform background cancels any charge. Its O are matched to the perfect film's by the least movement, which also names any vacant site, and a distance from the defect is from the nearest of that site and its H. r²SCAN and LAK are meta-GGAs, and HSE06 is a screened hybrid. A shift is a core electron's binding energy, as XPS sees it, less its element's mean in the perfect cell. An initial-state shift has no hole, and is that of the depth of r²SCAN's 1s level, for the metals too. A shift with the hole comes from the cost in total energy of taking an electron from one atom's O 1s, In 3d, Ga 2p or Zn 2p shell and out of the cell, while the valence electrons relax, without spin, and the atoms and the other core electrons are held. That cost less the 1s level's depth is set against its mean over eight O, or two atoms of that metal, drawn at random from the perfect cell, and the difference is added to the initial-state shift. A defect's cell is aligned with the perfect one on the levels of the half of the atoms that lie furthest from the defect. The atoms described are any hydroxyl's O, the nearest metal to any H on metal and, where electrons are trapped, the nearby metal or pair of metals whose spheres gain most s electrons in r²SCAN. Beside an H, those must also match the metals that hold the electrons in our DFT code. If that leaves no O or no metal, the most changed one is added, which is that within 4 Å whose 1s level the defect moves most, up or down. In, Ga and Zn count as bonded to O within 2.65, 2.35 and 2.5 Å, and to H within 2.45, 2.2 and 2.25, and H to O within 1.3. An initial-state shift can have the wrong sign beside a defect: in our first 450 or so defects, r²SCAN's hole added 0.4 to 1.0 eV at a hydroxyl, and took 0.3 to 1.0 eV from a metal with trapped electrons, 0.2 ± 0.1 from a hydride's metal and 0.1 ± 0.2 from an O beside a vacancy. Beside a charged defect that was alone, with no free carriers, the shifts would be roughly 0.2 eV higher for each positive charge and lower for each negative one, which can be 100% of them, and that isn't added. The few drawn atoms leave the zero of the shifts with a hole unsure by about 0.04 eV, or 8% of a shift of 0.5 eV. In five defects' cells, a cutoff of 600 eV or four k-points moved r²SCAN's shifts by at most 0.01 eV, or 2% of their mean size. Between gases, such shifts were within about 5% of those of PySCF with all electrons, though each metal had only two or three gases. No larger cell was tried, and no second code has repeated a film. Against hydroxyls' measured O 1s shifts in eight crystalline hydroxides and oxyhydroxides, r²SCAN's were 14% (0.16 eV) off on average, mostly too small, which passes our bar of 25%. LAK's and HSE06's were 12% off. In amorphous InGaZnO₄, ZnGa₂O₄ and ZnAl₂O₄, seven separations of O 1s from a metal's line, less the same in that metal's own oxide, were 92% (0.23 eV) off in r²SCAN, which misses that bar, though the sources themselves scatter by 0.1 to 0.3 eV. The shifts of metal–metal bonds in GaSe and InSe had the right sign and were 33% too small, but are too few for a test. No shift at a vacancy or a hydride was checked. Sites with no such form, which can be most of them, give no value. Two sites that lead to one form count once, and a quantity is over those that have it in all its methods. The methods share their atoms, so they can agree on a difference that is only the sample's scatter."], "members": [{"member": "In:Ga:Zn = 0:2:1, cooled at 10 K/ps", "note": "Over 13 values, with a standard error of about 0.09. In 6, the form leaves a lasting rearrangement of the film.", "r²SCAN": 0.25, "LAK": 0.25, "HSE06": 0.26}, {"member": "In:Ga:Zn = 1:2:1, cooled at 10 K/ps", "note": "Over 13 values, with a standard error of about 0.09. In 2, the form lies over another that a wider search found at its site. In 3, the form leaves a lasting rearrangement of the film.", "r²SCAN": 0.28, "LAK": 0.28, "HSE06": 0.29}, {"member": "In:Ga:Zn = 2:2:1, cooled at 10 K/ps", "note": "Over 11 values, with a standard error of about 0.09. In 2, the form leaves a lasting rearrangement of the film.", "LAK": 0.14}, {"member": "In:Ga:Zn = 3:2:1, cooled at 10 K/ps", "note": "Over 4 values, with a standard error of about 0.10. In 1, the form leaves a lasting rearrangement of the film."}]}, {"quantity": "the mean over a film of the Zn 2p shift of the nearest metal to an H on metal at charge −1, with the hole, in eV", "methods_and_checks": ["Plane-wave PAW DFT in VASP 6.6.1, with the potentials In_d, Ga_d_GW, Zn, O and H, at 450 eV, in a periodic amorphous cell of about 72 metal atoms, made self-consistent at the one k-point (¼, ¼, ¼). Each run begins with a rough one in PBEsol, which in a charged cell gives a BRMIX warning, as it starts from neutral atoms. Every run is a single point at a structure that r²SCAN relaxed in our DFT code, in a cell that a learned potential had quenched. A defect's structure is a minimum from a search about one site. It needn't be the lowest there, nor its charge the stable one. The cell has one defect for about 100 O, and a uniform background cancels any charge. Its O are matched to the perfect film's by the least movement, which also names any vacant site, and a distance from the defect is from the nearest of that site and its H. r²SCAN and LAK are meta-GGAs, and HSE06 is a screened hybrid. A shift is a core electron's binding energy, as XPS sees it, less its element's mean in the perfect cell. An initial-state shift has no hole, and is that of the depth of r²SCAN's 1s level, for the metals too. A shift with the hole comes from the cost in total energy of taking an electron from one atom's O 1s, In 3d, Ga 2p or Zn 2p shell and out of the cell, while the valence electrons relax, without spin, and the atoms and the other core electrons are held. That cost less the 1s level's depth is set against its mean over eight O, or two atoms of that metal, drawn at random from the perfect cell, and the difference is added to the initial-state shift. A defect's cell is aligned with the perfect one on the levels of the half of the atoms that lie furthest from the defect. The atoms described are any hydroxyl's O, the nearest metal to any H on metal and, where electrons are trapped, the nearby metal or pair of metals whose spheres gain most s electrons in r²SCAN. Beside an H, those must also match the metals that hold the electrons in our DFT code. If that leaves no O or no metal, the most changed one is added, which is that within 4 Å whose 1s level the defect moves most, up or down. In, Ga and Zn count as bonded to O within 2.65, 2.35 and 2.5 Å, and to H within 2.45, 2.2 and 2.25, and H to O within 1.3. An initial-state shift can have the wrong sign beside a defect: in our first 450 or so defects, r²SCAN's hole added 0.4 to 1.0 eV at a hydroxyl, and took 0.3 to 1.0 eV from a metal with trapped electrons, 0.2 ± 0.1 from a hydride's metal and 0.1 ± 0.2 from an O beside a vacancy. Beside a charged defect that was alone, with no free carriers, the shifts would be roughly 0.2 eV higher for each positive charge and lower for each negative one, which can be 100% of them, and that isn't added. The few drawn atoms leave the zero of the shifts with a hole unsure by about 0.04 eV, or 8% of a shift of 0.5 eV. In five defects' cells, a cutoff of 600 eV or four k-points moved r²SCAN's shifts by at most 0.01 eV, or 2% of their mean size. Between gases, such shifts were within about 5% of those of PySCF with all electrons, though each metal had only two or three gases. No larger cell was tried, and no second code has repeated a film. Against hydroxyls' measured O 1s shifts in eight crystalline hydroxides and oxyhydroxides, r²SCAN's were 14% (0.16 eV) off on average, mostly too small, which passes our bar of 25%. LAK's and HSE06's were 12% off. In amorphous InGaZnO₄, ZnGa₂O₄ and ZnAl₂O₄, seven separations of O 1s from a metal's line, less the same in that metal's own oxide, were 92% (0.23 eV) off in r²SCAN, which misses that bar, though the sources themselves scatter by 0.1 to 0.3 eV. The shifts of metal–metal bonds in GaSe and InSe had the right sign and were 33% too small, but are too few for a test. No shift at a vacancy or a hydride was checked. Sites with no such form, which can be most of them, give no value. Two sites that lead to one form count once, and a quantity is over those that have it in all its methods. The methods share their atoms, so they can agree on a difference that is only the sample's scatter."], "members": [{"member": "In:Ga:Zn = 0:2:1, cooled at 10 K/ps", "note": "Over 8 values, with a standard error of about 0.13. In 4, the form leaves a lasting rearrangement of the film. In 8, the form is of a sort that usually isn't the lowest at this charge.", "r²SCAN": 0.11, "LAK": 0.09, "HSE06": 0.11}, {"member": "In:Ga:Zn = 1:2:1, cooled at 10 K/ps", "note": "Over 12 values, with a standard error of about 0.08. In 12, the form is of a sort that usually isn't the lowest at this charge. In 7, the form leaves a lasting rearrangement of the film.", "r²SCAN": -0.03, "LAK": -0.04, "HSE06": -0.06}, {"member": "In:Ga:Zn = 2:2:1, cooled at 10 K/ps", "note": "Over 7 values, with a standard error of about 0.14. In 3, the form leaves a lasting rearrangement of the film. In 7, the form is of a sort that usually isn't the lowest at this charge.", "r²SCAN": 0.01, "LAK": -0.02, "HSE06": -0.02}, {"member": "In:Ga:Zn = 3:2:1, cooled at 10 K/ps", "note": "Over 7 values, with a standard error of about 0.08. In 1, the form lies over another that a wider search found at its site. In 7, the form is of a sort that usually isn't the lowest at this charge. In 2, the form leaves a lasting rearrangement of the film."}]}, {"quantity": "the mean over a film of the change from the perfect film in the mean initial-state shift of the O other than a hydroxyl's within 4 Å of the defect at charge +1, in eV", "methods_and_checks": ["Plane-wave PAW DFT in VASP 6.6.1, with the potentials In_d, Ga_d_GW, Zn, O and H, at 450 eV, in a periodic amorphous cell of about 72 metal atoms, made self-consistent at the one k-point (¼, ¼, ¼). Each run begins with a rough one in PBEsol, which in a charged cell gives a BRMIX warning, as it starts from neutral atoms. Every run is a single point at a structure that r²SCAN relaxed in our DFT code, in a cell that a learned potential had quenched. A defect's structure is a minimum from a search about one site. It needn't be the lowest there, nor its charge the stable one. The cell has one defect for about 100 O, and a uniform background cancels any charge. Its O are matched to the perfect film's by the least movement, which also names any vacant site, and a distance from the defect is from the nearest of that site and its H. r²SCAN and LAK are meta-GGAs, and HSE06 is a screened hybrid. A shift is a core electron's binding energy, as XPS sees it, less its element's mean in the perfect cell. An initial-state shift has no hole, and is that of the depth of r²SCAN's 1s level, for the metals too. A shift with the hole comes from the cost in total energy of taking an electron from one atom's O 1s, In 3d, Ga 2p or Zn 2p shell and out of the cell, while the valence electrons relax, without spin, and the atoms and the other core electrons are held. That cost less the 1s level's depth is set against its mean over eight O, or two atoms of that metal, drawn at random from the perfect cell, and the difference is added to the initial-state shift. A defect's cell is aligned with the perfect one on the levels of the half of the atoms that lie furthest from the defect. The atoms described are any hydroxyl's O, the nearest metal to any H on metal and, where electrons are trapped, the nearby metal or pair of metals whose spheres gain most s electrons in r²SCAN. Beside an H, those must also match the metals that hold the electrons in our DFT code. If that leaves no O or no metal, the most changed one is added, which is that within 4 Å whose 1s level the defect moves most, up or down. In, Ga and Zn count as bonded to O within 2.65, 2.35 and 2.5 Å, and to H within 2.45, 2.2 and 2.25, and H to O within 1.3. An initial-state shift can have the wrong sign beside a defect: in our first 450 or so defects, r²SCAN's hole added 0.4 to 1.0 eV at a hydroxyl, and took 0.3 to 1.0 eV from a metal with trapped electrons, 0.2 ± 0.1 from a hydride's metal and 0.1 ± 0.2 from an O beside a vacancy. Beside a charged defect that was alone, with no free carriers, the shifts would be roughly 0.2 eV higher for each positive charge and lower for each negative one, which can be 100% of them, and that isn't added. The few drawn atoms leave the zero of the shifts with a hole unsure by about 0.04 eV, or 8% of a shift of 0.5 eV. In five defects' cells, a cutoff of 600 eV or four k-points moved r²SCAN's shifts by at most 0.01 eV, or 2% of their mean size. Between gases, such shifts were within about 5% of those of PySCF with all electrons, though each metal had only two or three gases. No larger cell was tried, and no second code has repeated a film. Against hydroxyls' measured O 1s shifts in eight crystalline hydroxides and oxyhydroxides, r²SCAN's were 14% (0.16 eV) off on average, mostly too small, which passes our bar of 25%. LAK's and HSE06's were 12% off. In amorphous InGaZnO₄, ZnGa₂O₄ and ZnAl₂O₄, seven separations of O 1s from a metal's line, less the same in that metal's own oxide, were 92% (0.23 eV) off in r²SCAN, which misses that bar, though the sources themselves scatter by 0.1 to 0.3 eV. The shifts of metal–metal bonds in GaSe and InSe had the right sign and were 33% too small, but are too few for a test. No shift at a vacancy or a hydride was checked. Sites with no such form, which can be most of them, give no value. Two sites that lead to one form count once, and a quantity is over those that have it in all its methods. The methods share their atoms, so they can agree on a difference that is only the sample's scatter."], "members": [{"member": "In:Ga:Zn = 0:2:1, cooled at 10 K/ps", "note": "Over 32 values, with a standard error of about 0.02. In 13, the form leaves a lasting rearrangement of the film. In 1, the form lies over another that a wider search found at its site.", "r²SCAN": 0.1}, {"member": "In:Ga:Zn = 1:2:1, cooled at 10 K/ps", "note": "Over 32 values, with a standard error of about 0.01. In 2, the form lies over another that a wider search found at its site. In 7, the form leaves a lasting rearrangement of the film.", "r²SCAN": 0.11}, {"member": "In:Ga:Zn = 2:2:1, cooled at 10 K/ps", "note": "Over 33 values, with a standard error of about 0.01. In 10, the form leaves a lasting rearrangement of the film. In 3, the form lies over another that a wider search found at its site.", "r²SCAN": 0.09}, {"member": "In:Ga:Zn = 3:2:1, cooled at 10 K/ps", "note": "Over 32 values, with a standard error of about 0.01. In 4, the form leaves a lasting rearrangement of the film. In 1, the form lies over another that a wider search found at its site.", "r²SCAN": 0.11}]}, {"quantity": "the mean over a film of the change from the perfect film in the mean initial-state shift of the O other than a hydroxyl's within 4 Å of the defect at charge −1 (with two electrons trapped on metals), in eV", "methods_and_checks": ["Plane-wave PAW DFT in VASP 6.6.1, with the potentials In_d, Ga_d_GW, Zn, O and H, at 450 eV, in a periodic amorphous cell of about 72 metal atoms, made self-consistent at the one k-point (¼, ¼, ¼). Each run begins with a rough one in PBEsol, which in a charged cell gives a BRMIX warning, as it starts from neutral atoms. Every run is a single point at a structure that r²SCAN relaxed in our DFT code, in a cell that a learned potential had quenched. A defect's structure is a minimum from a search about one site. It needn't be the lowest there, nor its charge the stable one. The cell has one defect for about 100 O, and a uniform background cancels any charge. Its O are matched to the perfect film's by the least movement, which also names any vacant site, and a distance from the defect is from the nearest of that site and its H. r²SCAN and LAK are meta-GGAs, and HSE06 is a screened hybrid. A shift is a core electron's binding energy, as XPS sees it, less its element's mean in the perfect cell. An initial-state shift has no hole, and is that of the depth of r²SCAN's 1s level, for the metals too. A shift with the hole comes from the cost in total energy of taking an electron from one atom's O 1s, In 3d, Ga 2p or Zn 2p shell and out of the cell, while the valence electrons relax, without spin, and the atoms and the other core electrons are held. That cost less the 1s level's depth is set against its mean over eight O, or two atoms of that metal, drawn at random from the perfect cell, and the difference is added to the initial-state shift. A defect's cell is aligned with the perfect one on the levels of the half of the atoms that lie furthest from the defect. The atoms described are any hydroxyl's O, the nearest metal to any H on metal and, where electrons are trapped, the nearby metal or pair of metals whose spheres gain most s electrons in r²SCAN. Beside an H, those must also match the metals that hold the electrons in our DFT code. If that leaves no O or no metal, the most changed one is added, which is that within 4 Å whose 1s level the defect moves most, up or down. In, Ga and Zn count as bonded to O within 2.65, 2.35 and 2.5 Å, and to H within 2.45, 2.2 and 2.25, and H to O within 1.3. An initial-state shift can have the wrong sign beside a defect: in our first 450 or so defects, r²SCAN's hole added 0.4 to 1.0 eV at a hydroxyl, and took 0.3 to 1.0 eV from a metal with trapped electrons, 0.2 ± 0.1 from a hydride's metal and 0.1 ± 0.2 from an O beside a vacancy. Beside a charged defect that was alone, with no free carriers, the shifts would be roughly 0.2 eV higher for each positive charge and lower for each negative one, which can be 100% of them, and that isn't added. The few drawn atoms leave the zero of the shifts with a hole unsure by about 0.04 eV, or 8% of a shift of 0.5 eV. In five defects' cells, a cutoff of 600 eV or four k-points moved r²SCAN's shifts by at most 0.01 eV, or 2% of their mean size. Between gases, such shifts were within about 5% of those of PySCF with all electrons, though each metal had only two or three gases. No larger cell was tried, and no second code has repeated a film. Against hydroxyls' measured O 1s shifts in eight crystalline hydroxides and oxyhydroxides, r²SCAN's were 14% (0.16 eV) off on average, mostly too small, which passes our bar of 25%. LAK's and HSE06's were 12% off. In amorphous InGaZnO₄, ZnGa₂O₄ and ZnAl₂O₄, seven separations of O 1s from a metal's line, less the same in that metal's own oxide, were 92% (0.23 eV) off in r²SCAN, which misses that bar, though the sources themselves scatter by 0.1 to 0.3 eV. The shifts of metal–metal bonds in GaSe and InSe had the right sign and were 33% too small, but are too few for a test. No shift at a vacancy or a hydride was checked. Sites with no such form, which can be most of them, give no value. Two sites that lead to one form count once, and a quantity is over those that have it in all its methods. The methods share their atoms, so they can agree on a difference that is only the sample's scatter."], "members": [{"member": "In:Ga:Zn = 0:2:1, cooled at 10 K/ps", "note": "Over 34 values, with a standard error of about 0.02. In 21, the form leaves a lasting rearrangement of the film. In 6, the form lies over another that a wider search found at its site. In 34, the form is of a sort that in HSE06 is almost never as stable as charge +1, except in Ga-rich films with no In. In 2, the form is shallow in r²SCAN, and may ionise in a larger cell. In 1, the form relaxes to another structure in HSE06.", "r²SCAN": -0.07}, {"member": "In:Ga:Zn = 1:2:1, cooled at 10 K/ps", "note": "Over 33 values, with a standard error of about 0.02. In 33, the form is of a sort that in HSE06 is almost never as stable as charge +1, except in Ga-rich films with no In. In 22, the form leaves a lasting rearrangement of the film. In 4, the form lies over another that a wider search found at its site. In 12, the form is shallow in r²SCAN, and may ionise in a larger cell.", "r²SCAN": -0.04}, {"member": "In:Ga:Zn = 2:2:1, cooled at 10 K/ps", "note": "Over 33 values, with a standard error of about 0.02. In 10, the form is shallow in r²SCAN, and may ionise in a larger cell. In 33, the form is of a sort that in HSE06 is almost never as stable as charge +1, except in Ga-rich films with no In. In 14, the form leaves a lasting rearrangement of the film. In 7, the form lies over another that a wider search found at its site. In 4, the form relaxes to another structure in HSE06.", "r²SCAN": -0.06}, {"member": "In:Ga:Zn = 3:2:1, cooled at 10 K/ps", "note": "Over 32 values, with a standard error of about 0.02. In 32, the form is of a sort that in HSE06 is almost never as stable as charge +1, except in Ga-rich films with no In. In 13, the form leaves a lasting rearrangement of the film. In 21, the form is shallow in r²SCAN, and may ionise in a larger cell. In 13, the form lies over another that a wider search found at its site. In 1, the form relaxes to another structure in HSE06.", "r²SCAN": -0.06}]}, {"quantity": "the mean over a film of the change from the perfect film in the mean initial-state shift of the O within 4 Å of the defect at charge −1, in eV", "methods_and_checks": ["Plane-wave PAW DFT in VASP 6.6.1, with the potentials In_d, Ga_d_GW, Zn, O and H, at 450 eV, in a periodic amorphous cell of about 72 metal atoms, made self-consistent at the one k-point (¼, ¼, ¼). Each run begins with a rough one in PBEsol, which in a charged cell gives a BRMIX warning, as it starts from neutral atoms. Every run is a single point at a structure that r²SCAN relaxed in our DFT code, in a cell that a learned potential had quenched. A defect's structure is a minimum from a search about one site. It needn't be the lowest there, nor its charge the stable one. The cell has one defect for about 100 O, and a uniform background cancels any charge. Its O are matched to the perfect film's by the least movement, which also names any vacant site, and a distance from the defect is from the nearest of that site and its H. r²SCAN and LAK are meta-GGAs, and HSE06 is a screened hybrid. A shift is a core electron's binding energy, as XPS sees it, less its element's mean in the perfect cell. An initial-state shift has no hole, and is that of the depth of r²SCAN's 1s level, for the metals too. A shift with the hole comes from the cost in total energy of taking an electron from one atom's O 1s, In 3d, Ga 2p or Zn 2p shell and out of the cell, while the valence electrons relax, without spin, and the atoms and the other core electrons are held. That cost less the 1s level's depth is set against its mean over eight O, or two atoms of that metal, drawn at random from the perfect cell, and the difference is added to the initial-state shift. A defect's cell is aligned with the perfect one on the levels of the half of the atoms that lie furthest from the defect. The atoms described are any hydroxyl's O, the nearest metal to any H on metal and, where electrons are trapped, the nearby metal or pair of metals whose spheres gain most s electrons in r²SCAN. Beside an H, those must also match the metals that hold the electrons in our DFT code. If that leaves no O or no metal, the most changed one is added, which is that within 4 Å whose 1s level the defect moves most, up or down. In, Ga and Zn count as bonded to O within 2.65, 2.35 and 2.5 Å, and to H within 2.45, 2.2 and 2.25, and H to O within 1.3. An initial-state shift can have the wrong sign beside a defect: in our first 450 or so defects, r²SCAN's hole added 0.4 to 1.0 eV at a hydroxyl, and took 0.3 to 1.0 eV from a metal with trapped electrons, 0.2 ± 0.1 from a hydride's metal and 0.1 ± 0.2 from an O beside a vacancy. Beside a charged defect that was alone, with no free carriers, the shifts would be roughly 0.2 eV higher for each positive charge and lower for each negative one, which can be 100% of them, and that isn't added. The few drawn atoms leave the zero of the shifts with a hole unsure by about 0.04 eV, or 8% of a shift of 0.5 eV. In five defects' cells, a cutoff of 600 eV or four k-points moved r²SCAN's shifts by at most 0.01 eV, or 2% of their mean size. Between gases, such shifts were within about 5% of those of PySCF with all electrons, though each metal had only two or three gases. No larger cell was tried, and no second code has repeated a film. Against hydroxyls' measured O 1s shifts in eight crystalline hydroxides and oxyhydroxides, r²SCAN's were 14% (0.16 eV) off on average, mostly too small, which passes our bar of 25%. LAK's and HSE06's were 12% off. In amorphous InGaZnO₄, ZnGa₂O₄ and ZnAl₂O₄, seven separations of O 1s from a metal's line, less the same in that metal's own oxide, were 92% (0.23 eV) off in r²SCAN, which misses that bar, though the sources themselves scatter by 0.1 to 0.3 eV. The shifts of metal–metal bonds in GaSe and InSe had the right sign and were 33% too small, but are too few for a test. No shift at a vacancy or a hydride was checked. Sites with no such form, which can be most of them, give no value. Two sites that lead to one form count once, and a quantity is over those that have it in all its methods. The methods share their atoms, so they can agree on a difference that is only the sample's scatter."], "members": [{"member": "In:Ga:Zn = 0:2:1, cooled at 10 K/ps", "note": "Over 32 values, with a standard error of about 0.02. In 14, the form leaves a lasting rearrangement of the film. In 32, the form is of a sort that usually isn't the lowest at this charge.", "r²SCAN": -0.11}, {"member": "In:Ga:Zn = 1:2:1, cooled at 10 K/ps", "note": "Over 31 values, with a standard error of about 0.02. In 17, the form leaves a lasting rearrangement of the film. In 31, the form is of a sort that usually isn't the lowest at this charge.", "r²SCAN": -0.08}, {"member": "In:Ga:Zn = 2:2:1, cooled at 10 K/ps", "note": "Over 32 values, with a standard error of about 0.02. In 32, the form is of a sort that usually isn't the lowest at this charge. In 12, the form leaves a lasting rearrangement of the film. In 1, the form relaxes to another structure in HSE06.", "r²SCAN": -0.11}, {"member": "In:Ga:Zn = 3:2:1, cooled at 10 K/ps", "note": "Over 32 values, with a standard error of about 0.01. In 1, the form lies over another that a wider search found at its site. In 32, the form is of a sort that usually isn't the lowest at this charge. In 9, the form leaves a lasting rearrangement of the film. In 1, the form relaxes to another structure in HSE06.", "r²SCAN": -0.1}]}, {"quantity": "the mean over a film of the change from the perfect film in the number of the cell's O other than a hydroxyl's with an initial-state shift of over +0.8 eV at charge +1", "methods_and_checks": ["Plane-wave PAW DFT in VASP 6.6.1, with the potentials In_d, Ga_d_GW, Zn, O and H, at 450 eV, in a periodic amorphous cell of about 72 metal atoms, made self-consistent at the one k-point (¼, ¼, ¼). Each run begins with a rough one in PBEsol, which in a charged cell gives a BRMIX warning, as it starts from neutral atoms. Every run is a single point at a structure that r²SCAN relaxed in our DFT code, in a cell that a learned potential had quenched. A defect's structure is a minimum from a search about one site. It needn't be the lowest there, nor its charge the stable one. The cell has one defect for about 100 O, and a uniform background cancels any charge. Its O are matched to the perfect film's by the least movement, which also names any vacant site, and a distance from the defect is from the nearest of that site and its H. r²SCAN and LAK are meta-GGAs, and HSE06 is a screened hybrid. A shift is a core electron's binding energy, as XPS sees it, less its element's mean in the perfect cell. An initial-state shift has no hole, and is that of the depth of r²SCAN's 1s level, for the metals too. A shift with the hole comes from the cost in total energy of taking an electron from one atom's O 1s, In 3d, Ga 2p or Zn 2p shell and out of the cell, while the valence electrons relax, without spin, and the atoms and the other core electrons are held. That cost less the 1s level's depth is set against its mean over eight O, or two atoms of that metal, drawn at random from the perfect cell, and the difference is added to the initial-state shift. A defect's cell is aligned with the perfect one on the levels of the half of the atoms that lie furthest from the defect. The atoms described are any hydroxyl's O, the nearest metal to any H on metal and, where electrons are trapped, the nearby metal or pair of metals whose spheres gain most s electrons in r²SCAN. Beside an H, those must also match the metals that hold the electrons in our DFT code. If that leaves no O or no metal, the most changed one is added, which is that within 4 Å whose 1s level the defect moves most, up or down. In, Ga and Zn count as bonded to O within 2.65, 2.35 and 2.5 Å, and to H within 2.45, 2.2 and 2.25, and H to O within 1.3. An initial-state shift can have the wrong sign beside a defect: in our first 450 or so defects, r²SCAN's hole added 0.4 to 1.0 eV at a hydroxyl, and took 0.3 to 1.0 eV from a metal with trapped electrons, 0.2 ± 0.1 from a hydride's metal and 0.1 ± 0.2 from an O beside a vacancy. Beside a charged defect that was alone, with no free carriers, the shifts would be roughly 0.2 eV higher for each positive charge and lower for each negative one, which can be 100% of them, and that isn't added. The few drawn atoms leave the zero of the shifts with a hole unsure by about 0.04 eV, or 8% of a shift of 0.5 eV. In five defects' cells, a cutoff of 600 eV or four k-points moved r²SCAN's shifts by at most 0.01 eV, or 2% of their mean size. Between gases, such shifts were within about 5% of those of PySCF with all electrons, though each metal had only two or three gases. No larger cell was tried, and no second code has repeated a film. Against hydroxyls' measured O 1s shifts in eight crystalline hydroxides and oxyhydroxides, r²SCAN's were 14% (0.16 eV) off on average, mostly too small, which passes our bar of 25%. LAK's and HSE06's were 12% off. In amorphous InGaZnO₄, ZnGa₂O₄ and ZnAl₂O₄, seven separations of O 1s from a metal's line, less the same in that metal's own oxide, were 92% (0.23 eV) off in r²SCAN, which misses that bar, though the sources themselves scatter by 0.1 to 0.3 eV. The shifts of metal–metal bonds in GaSe and InSe had the right sign and were 33% too small, but are too few for a test. No shift at a vacancy or a hydride was checked. Sites with no such form, which can be most of them, give no value. Two sites that lead to one form count once, and a quantity is over those that have it in all its methods. The methods share their atoms, so they can agree on a difference that is only the sample's scatter."], "members": [{"member": "In:Ga:Zn = 0:2:1, cooled at 10 K/ps", "note": "Over 32 values, with a standard error of about 0.22. In 13, the form leaves a lasting rearrangement of the film. In 1, the form lies over another that a wider search found at its site.", "r²SCAN": 0.44}, {"member": "In:Ga:Zn = 1:2:1, cooled at 10 K/ps", "note": "Over 32 values, with a standard error of about 0.22. In 2, the form lies over another that a wider search found at its site. In 7, the form leaves a lasting rearrangement of the film.", "r²SCAN": 0.5}, {"member": "In:Ga:Zn = 2:2:1, cooled at 10 K/ps", "note": "Over 33 values, with a standard error of about 0.16. In 10, the form leaves a lasting rearrangement of the film. In 3, the form lies over another that a wider search found at its site.", "r²SCAN": 0.64}, {"member": "In:Ga:Zn = 3:2:1, cooled at 10 K/ps", "note": "Over 32 values, with a standard error of about 0.13. In 4, the form leaves a lasting rearrangement of the film. In 1, the form lies over another that a wider search found at its site.", "r²SCAN": 0.59}]}, {"quantity": "the mean over a film of the change from the perfect film in the number of the cell's O other than a hydroxyl's with an initial-state shift of over +0.8 eV at charge −1 (with two electrons trapped on metals)", "methods_and_checks": ["Plane-wave PAW DFT in VASP 6.6.1, with the potentials In_d, Ga_d_GW, Zn, O and H, at 450 eV, in a periodic amorphous cell of about 72 metal atoms, made self-consistent at the one k-point (¼, ¼, ¼). Each run begins with a rough one in PBEsol, which in a charged cell gives a BRMIX warning, as it starts from neutral atoms. Every run is a single point at a structure that r²SCAN relaxed in our DFT code, in a cell that a learned potential had quenched. A defect's structure is a minimum from a search about one site. It needn't be the lowest there, nor its charge the stable one. The cell has one defect for about 100 O, and a uniform background cancels any charge. Its O are matched to the perfect film's by the least movement, which also names any vacant site, and a distance from the defect is from the nearest of that site and its H. r²SCAN and LAK are meta-GGAs, and HSE06 is a screened hybrid. A shift is a core electron's binding energy, as XPS sees it, less its element's mean in the perfect cell. An initial-state shift has no hole, and is that of the depth of r²SCAN's 1s level, for the metals too. A shift with the hole comes from the cost in total energy of taking an electron from one atom's O 1s, In 3d, Ga 2p or Zn 2p shell and out of the cell, while the valence electrons relax, without spin, and the atoms and the other core electrons are held. That cost less the 1s level's depth is set against its mean over eight O, or two atoms of that metal, drawn at random from the perfect cell, and the difference is added to the initial-state shift. A defect's cell is aligned with the perfect one on the levels of the half of the atoms that lie furthest from the defect. The atoms described are any hydroxyl's O, the nearest metal to any H on metal and, where electrons are trapped, the nearby metal or pair of metals whose spheres gain most s electrons in r²SCAN. Beside an H, those must also match the metals that hold the electrons in our DFT code. If that leaves no O or no metal, the most changed one is added, which is that within 4 Å whose 1s level the defect moves most, up or down. In, Ga and Zn count as bonded to O within 2.65, 2.35 and 2.5 Å, and to H within 2.45, 2.2 and 2.25, and H to O within 1.3. An initial-state shift can have the wrong sign beside a defect: in our first 450 or so defects, r²SCAN's hole added 0.4 to 1.0 eV at a hydroxyl, and took 0.3 to 1.0 eV from a metal with trapped electrons, 0.2 ± 0.1 from a hydride's metal and 0.1 ± 0.2 from an O beside a vacancy. Beside a charged defect that was alone, with no free carriers, the shifts would be roughly 0.2 eV higher for each positive charge and lower for each negative one, which can be 100% of them, and that isn't added. The few drawn atoms leave the zero of the shifts with a hole unsure by about 0.04 eV, or 8% of a shift of 0.5 eV. In five defects' cells, a cutoff of 600 eV or four k-points moved r²SCAN's shifts by at most 0.01 eV, or 2% of their mean size. Between gases, such shifts were within about 5% of those of PySCF with all electrons, though each metal had only two or three gases. No larger cell was tried, and no second code has repeated a film. Against hydroxyls' measured O 1s shifts in eight crystalline hydroxides and oxyhydroxides, r²SCAN's were 14% (0.16 eV) off on average, mostly too small, which passes our bar of 25%. LAK's and HSE06's were 12% off. In amorphous InGaZnO₄, ZnGa₂O₄ and ZnAl₂O₄, seven separations of O 1s from a metal's line, less the same in that metal's own oxide, were 92% (0.23 eV) off in r²SCAN, which misses that bar, though the sources themselves scatter by 0.1 to 0.3 eV. The shifts of metal–metal bonds in GaSe and InSe had the right sign and were 33% too small, but are too few for a test. No shift at a vacancy or a hydride was checked. Sites with no such form, which can be most of them, give no value. Two sites that lead to one form count once, and a quantity is over those that have it in all its methods. The methods share their atoms, so they can agree on a difference that is only the sample's scatter."], "members": [{"member": "In:Ga:Zn = 0:2:1, cooled at 10 K/ps", "note": "Over 34 values, with a standard error of about 0.19. In 21, the form leaves a lasting rearrangement of the film. In 6, the form lies over another that a wider search found at its site. In 34, the form is of a sort that in HSE06 is almost never as stable as charge +1, except in Ga-rich films with no In. In 2, the form is shallow in r²SCAN, and may ionise in a larger cell. In 1, the form relaxes to another structure in HSE06.", "r²SCAN": -0.85}, {"member": "In:Ga:Zn = 1:2:1, cooled at 10 K/ps", "note": "Over 33 values, with a standard error of about 0.20. In 33, the form is of a sort that in HSE06 is almost never as stable as charge +1, except in Ga-rich films with no In. In 22, the form leaves a lasting rearrangement of the film. In 4, the form lies over another that a wider search found at its site. In 12, the form is shallow in r²SCAN, and may ionise in a larger cell.", "r²SCAN": 0.0}, {"member": "In:Ga:Zn = 2:2:1, cooled at 10 K/ps", "note": "Over 33 values, with a standard error of about 0.17. In 10, the form is shallow in r²SCAN, and may ionise in a larger cell. In 33, the form is of a sort that in HSE06 is almost never as stable as charge +1, except in Ga-rich films with no In. In 14, the form leaves a lasting rearrangement of the film. In 7, the form lies over another that a wider search found at its site. In 4, the form relaxes to another structure in HSE06.", "r²SCAN": -0.33}, {"member": "In:Ga:Zn = 3:2:1, cooled at 10 K/ps", "note": "Over 32 values, with a standard error of about 0.15. In 32, the form is of a sort that in HSE06 is almost never as stable as charge +1, except in Ga-rich films with no In. In 13, the form leaves a lasting rearrangement of the film. In 21, the form is shallow in r²SCAN, and may ionise in a larger cell. In 13, the form lies over another that a wider search found at its site. In 1, the form relaxes to another structure in HSE06.", "r²SCAN": -0.09}]}, {"quantity": "the mean over a film of the change from the perfect film in the number of the cell's O with an initial-state shift of over +0.8 eV at charge −1", "methods_and_checks": ["Plane-wave PAW DFT in VASP 6.6.1, with the potentials In_d, Ga_d_GW, Zn, O and H, at 450 eV, in a periodic amorphous cell of about 72 metal atoms, made self-consistent at the one k-point (¼, ¼, ¼). Each run begins with a rough one in PBEsol, which in a charged cell gives a BRMIX warning, as it starts from neutral atoms. Every run is a single point at a structure that r²SCAN relaxed in our DFT code, in a cell that a learned potential had quenched. A defect's structure is a minimum from a search about one site. It needn't be the lowest there, nor its charge the stable one. The cell has one defect for about 100 O, and a uniform background cancels any charge. Its O are matched to the perfect film's by the least movement, which also names any vacant site, and a distance from the defect is from the nearest of that site and its H. r²SCAN and LAK are meta-GGAs, and HSE06 is a screened hybrid. A shift is a core electron's binding energy, as XPS sees it, less its element's mean in the perfect cell. An initial-state shift has no hole, and is that of the depth of r²SCAN's 1s level, for the metals too. A shift with the hole comes from the cost in total energy of taking an electron from one atom's O 1s, In 3d, Ga 2p or Zn 2p shell and out of the cell, while the valence electrons relax, without spin, and the atoms and the other core electrons are held. That cost less the 1s level's depth is set against its mean over eight O, or two atoms of that metal, drawn at random from the perfect cell, and the difference is added to the initial-state shift. A defect's cell is aligned with the perfect one on the levels of the half of the atoms that lie furthest from the defect. The atoms described are any hydroxyl's O, the nearest metal to any H on metal and, where electrons are trapped, the nearby metal or pair of metals whose spheres gain most s electrons in r²SCAN. Beside an H, those must also match the metals that hold the electrons in our DFT code. If that leaves no O or no metal, the most changed one is added, which is that within 4 Å whose 1s level the defect moves most, up or down. In, Ga and Zn count as bonded to O within 2.65, 2.35 and 2.5 Å, and to H within 2.45, 2.2 and 2.25, and H to O within 1.3. An initial-state shift can have the wrong sign beside a defect: in our first 450 or so defects, r²SCAN's hole added 0.4 to 1.0 eV at a hydroxyl, and took 0.3 to 1.0 eV from a metal with trapped electrons, 0.2 ± 0.1 from a hydride's metal and 0.1 ± 0.2 from an O beside a vacancy. Beside a charged defect that was alone, with no free carriers, the shifts would be roughly 0.2 eV higher for each positive charge and lower for each negative one, which can be 100% of them, and that isn't added. The few drawn atoms leave the zero of the shifts with a hole unsure by about 0.04 eV, or 8% of a shift of 0.5 eV. In five defects' cells, a cutoff of 600 eV or four k-points moved r²SCAN's shifts by at most 0.01 eV, or 2% of their mean size. Between gases, such shifts were within about 5% of those of PySCF with all electrons, though each metal had only two or three gases. No larger cell was tried, and no second code has repeated a film. Against hydroxyls' measured O 1s shifts in eight crystalline hydroxides and oxyhydroxides, r²SCAN's were 14% (0.16 eV) off on average, mostly too small, which passes our bar of 25%. LAK's and HSE06's were 12% off. In amorphous InGaZnO₄, ZnGa₂O₄ and ZnAl₂O₄, seven separations of O 1s from a metal's line, less the same in that metal's own oxide, were 92% (0.23 eV) off in r²SCAN, which misses that bar, though the sources themselves scatter by 0.1 to 0.3 eV. The shifts of metal–metal bonds in GaSe and InSe had the right sign and were 33% too small, but are too few for a test. No shift at a vacancy or a hydride was checked. Sites with no such form, which can be most of them, give no value. Two sites that lead to one form count once, and a quantity is over those that have it in all its methods. The methods share their atoms, so they can agree on a difference that is only the sample's scatter."], "members": [{"member": "In:Ga:Zn = 0:2:1, cooled at 10 K/ps", "note": "Over 32 values, with a standard error of about 0.19. In 14, the form leaves a lasting rearrangement of the film. In 32, the form is of a sort that usually isn't the lowest at this charge.", "r²SCAN": -0.78}, {"member": "In:Ga:Zn = 1:2:1, cooled at 10 K/ps", "note": "Over 31 values, with a standard error of about 0.16. In 17, the form leaves a lasting rearrangement of the film. In 31, the form is of a sort that usually isn't the lowest at this charge."}, {"member": "In:Ga:Zn = 2:2:1, cooled at 10 K/ps", "note": "Over 32 values, with a standard error of about 0.15. In 32, the form is of a sort that usually isn't the lowest at this charge. In 12, the form leaves a lasting rearrangement of the film. In 1, the form relaxes to another structure in HSE06."}, {"member": "In:Ga:Zn = 3:2:1, cooled at 10 K/ps", "note": "Over 32 values, with a standard error of about 0.09. In 1, the form lies over another that a wider search found at its site. In 32, the form is of a sort that usually isn't the lowest at this charge. In 9, the form leaves a lasting rearrangement of the film. In 1, the form relaxes to another structure in HSE06."}]}, {"quantity": "the mean over a film of the In 3d shift of a metal with a share of the trapped electrons at charge −1 (with two electrons trapped on metals), with the hole, in eV", "methods_and_checks": ["Plane-wave PAW DFT in VASP 6.6.1, with the potentials In_d, Ga_d_GW, Zn, O and H, at 450 eV, in a periodic amorphous cell of about 72 metal atoms, made self-consistent at the one k-point (¼, ¼, ¼). Each run begins with a rough one in PBEsol, which in a charged cell gives a BRMIX warning, as it starts from neutral atoms. Every run is a single point at a structure that r²SCAN relaxed in our DFT code, in a cell that a learned potential had quenched. A defect's structure is a minimum from a search about one site. It needn't be the lowest there, nor its charge the stable one. The cell has one defect for about 100 O, and a uniform background cancels any charge. Its O are matched to the perfect film's by the least movement, which also names any vacant site, and a distance from the defect is from the nearest of that site and its H. r²SCAN and LAK are meta-GGAs, and HSE06 is a screened hybrid. A shift is a core electron's binding energy, as XPS sees it, less its element's mean in the perfect cell. An initial-state shift has no hole, and is that of the depth of r²SCAN's 1s level, for the metals too. A shift with the hole comes from the cost in total energy of taking an electron from one atom's O 1s, In 3d, Ga 2p or Zn 2p shell and out of the cell, while the valence electrons relax, without spin, and the atoms and the other core electrons are held. That cost less the 1s level's depth is set against its mean over eight O, or two atoms of that metal, drawn at random from the perfect cell, and the difference is added to the initial-state shift. A defect's cell is aligned with the perfect one on the levels of the half of the atoms that lie furthest from the defect. The atoms described are any hydroxyl's O, the nearest metal to any H on metal and, where electrons are trapped, the nearby metal or pair of metals whose spheres gain most s electrons in r²SCAN. Beside an H, those must also match the metals that hold the electrons in our DFT code. If that leaves no O or no metal, the most changed one is added, which is that within 4 Å whose 1s level the defect moves most, up or down. In, Ga and Zn count as bonded to O within 2.65, 2.35 and 2.5 Å, and to H within 2.45, 2.2 and 2.25, and H to O within 1.3. An initial-state shift can have the wrong sign beside a defect: in our first 450 or so defects, r²SCAN's hole added 0.4 to 1.0 eV at a hydroxyl, and took 0.3 to 1.0 eV from a metal with trapped electrons, 0.2 ± 0.1 from a hydride's metal and 0.1 ± 0.2 from an O beside a vacancy. Beside a charged defect that was alone, with no free carriers, the shifts would be roughly 0.2 eV higher for each positive charge and lower for each negative one, which can be 100% of them, and that isn't added. The few drawn atoms leave the zero of the shifts with a hole unsure by about 0.04 eV, or 8% of a shift of 0.5 eV. In five defects' cells, a cutoff of 600 eV or four k-points moved r²SCAN's shifts by at most 0.01 eV, or 2% of their mean size. Between gases, such shifts were within about 5% of those of PySCF with all electrons, though each metal had only two or three gases. No larger cell was tried, and no second code has repeated a film. Against hydroxyls' measured O 1s shifts in eight crystalline hydroxides and oxyhydroxides, r²SCAN's were 14% (0.16 eV) off on average, mostly too small, which passes our bar of 25%. LAK's and HSE06's were 12% off. In amorphous InGaZnO₄, ZnGa₂O₄ and ZnAl₂O₄, seven separations of O 1s from a metal's line, less the same in that metal's own oxide, were 92% (0.23 eV) off in r²SCAN, which misses that bar, though the sources themselves scatter by 0.1 to 0.3 eV. The shifts of metal–metal bonds in GaSe and InSe had the right sign and were 33% too small, but are too few for a test. No shift at a vacancy or a hydride was checked. Sites with no such form, which can be most of them, give no value. Two sites that lead to one form count once, and a quantity is over those that have it in all its methods. The methods share their atoms, so they can agree on a difference that is only the sample's scatter."], "members": [{"member": "In:Ga:Zn = 1:2:1, cooled at 10 K/ps", "note": "Over 27 values, with a standard error of about 0.06. In 27, the form is of a sort that in HSE06 is almost never as stable as charge +1, except in Ga-rich films with no In. In 20, the form leaves a lasting rearrangement of the film. In 4, the form lies over another that a wider search found at its site. In 11, the form is shallow in r²SCAN, and may ionise in a larger cell.", "r²SCAN": -0.4, "LAK": -0.41, "HSE06": -0.47}, {"member": "In:Ga:Zn = 2:2:1, cooled at 10 K/ps", "note": "Over 40 values, with a standard error of about 0.04. In 13, the form is shallow in r²SCAN, and may ionise in a larger cell. In 40, the form is of a sort that in HSE06 is almost never as stable as charge +1, except in Ga-rich films with no In. In 15, the form leaves a lasting rearrangement of the film. In 9, the form lies over another that a wider search found at its site. In 5, the form relaxes to another structure in HSE06.", "LAK": -0.41, "HSE06": -0.44}, {"member": "In:Ga:Zn = 3:2:1, cooled at 10 K/ps", "note": "Over 45 values, with a standard error of about 0.04. In 45, the form is of a sort that in HSE06 is almost never as stable as charge +1, except in Ga-rich films with no In. In 22, the form leaves a lasting rearrangement of the film. In 28, the form is shallow in r²SCAN, and may ionise in a larger cell. In 18, the form lies over another that a wider search found at its site.", "r²SCAN": -0.36, "HSE06": -0.43}]}, {"quantity": "the mean over a film of the In 3d shift of the most changed metal within 4 Å at charge +1, with the hole, in eV", "methods_and_checks": ["Plane-wave PAW DFT in VASP 6.6.1, with the potentials In_d, Ga_d_GW, Zn, O and H, at 450 eV, in a periodic amorphous cell of about 72 metal atoms, made self-consistent at the one k-point (¼, ¼, ¼). Each run begins with a rough one in PBEsol, which in a charged cell gives a BRMIX warning, as it starts from neutral atoms. Every run is a single point at a structure that r²SCAN relaxed in our DFT code, in a cell that a learned potential had quenched. A defect's structure is a minimum from a search about one site. It needn't be the lowest there, nor its charge the stable one. The cell has one defect for about 100 O, and a uniform background cancels any charge. Its O are matched to the perfect film's by the least movement, which also names any vacant site, and a distance from the defect is from the nearest of that site and its H. r²SCAN and LAK are meta-GGAs, and HSE06 is a screened hybrid. A shift is a core electron's binding energy, as XPS sees it, less its element's mean in the perfect cell. An initial-state shift has no hole, and is that of the depth of r²SCAN's 1s level, for the metals too. A shift with the hole comes from the cost in total energy of taking an electron from one atom's O 1s, In 3d, Ga 2p or Zn 2p shell and out of the cell, while the valence electrons relax, without spin, and the atoms and the other core electrons are held. That cost less the 1s level's depth is set against its mean over eight O, or two atoms of that metal, drawn at random from the perfect cell, and the difference is added to the initial-state shift. A defect's cell is aligned with the perfect one on the levels of the half of the atoms that lie furthest from the defect. The atoms described are any hydroxyl's O, the nearest metal to any H on metal and, where electrons are trapped, the nearby metal or pair of metals whose spheres gain most s electrons in r²SCAN. Beside an H, those must also match the metals that hold the electrons in our DFT code. If that leaves no O or no metal, the most changed one is added, which is that within 4 Å whose 1s level the defect moves most, up or down. In, Ga and Zn count as bonded to O within 2.65, 2.35 and 2.5 Å, and to H within 2.45, 2.2 and 2.25, and H to O within 1.3. An initial-state shift can have the wrong sign beside a defect: in our first 450 or so defects, r²SCAN's hole added 0.4 to 1.0 eV at a hydroxyl, and took 0.3 to 1.0 eV from a metal with trapped electrons, 0.2 ± 0.1 from a hydride's metal and 0.1 ± 0.2 from an O beside a vacancy. Beside a charged defect that was alone, with no free carriers, the shifts would be roughly 0.2 eV higher for each positive charge and lower for each negative one, which can be 100% of them, and that isn't added. The few drawn atoms leave the zero of the shifts with a hole unsure by about 0.04 eV, or 8% of a shift of 0.5 eV. In five defects' cells, a cutoff of 600 eV or four k-points moved r²SCAN's shifts by at most 0.01 eV, or 2% of their mean size. Between gases, such shifts were within about 5% of those of PySCF with all electrons, though each metal had only two or three gases. No larger cell was tried, and no second code has repeated a film. Against hydroxyls' measured O 1s shifts in eight crystalline hydroxides and oxyhydroxides, r²SCAN's were 14% (0.16 eV) off on average, mostly too small, which passes our bar of 25%. LAK's and HSE06's were 12% off. In amorphous InGaZnO₄, ZnGa₂O₄ and ZnAl₂O₄, seven separations of O 1s from a metal's line, less the same in that metal's own oxide, were 92% (0.23 eV) off in r²SCAN, which misses that bar, though the sources themselves scatter by 0.1 to 0.3 eV. The shifts of metal–metal bonds in GaSe and InSe had the right sign and were 33% too small, but are too few for a test. No shift at a vacancy or a hydride was checked. Sites with no such form, which can be most of them, give no value. Two sites that lead to one form count once, and a quantity is over those that have it in all its methods. The methods share their atoms, so they can agree on a difference that is only the sample's scatter."], "members": [{"member": "In:Ga:Zn = 1:2:1, cooled at 10 K/ps", "note": "Over 10 values, with a standard error of about 0.11. In 3, the form leaves a lasting rearrangement of the film.", "r²SCAN": 0.45, "LAK": 0.47, "HSE06": 0.47}, {"member": "In:Ga:Zn = 2:2:1, cooled at 10 K/ps", "note": "Over 11 values, with a standard error of about 0.09. In 5, the form leaves a lasting rearrangement of the film. In 3, the form lies over another that a wider search found at its site.", "r²SCAN": 0.25, "LAK": 0.24, "HSE06": 0.26}, {"member": "In:Ga:Zn = 3:2:1, cooled at 10 K/ps", "note": "Over 12 values, with a standard error of about 0.08. In 2, the form leaves a lasting rearrangement of the film.", "r²SCAN": 0.22}]}, {"quantity": "the mean over a film of the In 3d shift of the nearest metal to an H on metal at charge −1, with the hole, in eV", "methods_and_checks": ["Plane-wave PAW DFT in VASP 6.6.1, with the potentials In_d, Ga_d_GW, Zn, O and H, at 450 eV, in a periodic amorphous cell of about 72 metal atoms, made self-consistent at the one k-point (¼, ¼, ¼). Each run begins with a rough one in PBEsol, which in a charged cell gives a BRMIX warning, as it starts from neutral atoms. Every run is a single point at a structure that r²SCAN relaxed in our DFT code, in a cell that a learned potential had quenched. A defect's structure is a minimum from a search about one site. It needn't be the lowest there, nor its charge the stable one. The cell has one defect for about 100 O, and a uniform background cancels any charge. Its O are matched to the perfect film's by the least movement, which also names any vacant site, and a distance from the defect is from the nearest of that site and its H. r²SCAN and LAK are meta-GGAs, and HSE06 is a screened hybrid. A shift is a core electron's binding energy, as XPS sees it, less its element's mean in the perfect cell. An initial-state shift has no hole, and is that of the depth of r²SCAN's 1s level, for the metals too. A shift with the hole comes from the cost in total energy of taking an electron from one atom's O 1s, In 3d, Ga 2p or Zn 2p shell and out of the cell, while the valence electrons relax, without spin, and the atoms and the other core electrons are held. That cost less the 1s level's depth is set against its mean over eight O, or two atoms of that metal, drawn at random from the perfect cell, and the difference is added to the initial-state shift. A defect's cell is aligned with the perfect one on the levels of the half of the atoms that lie furthest from the defect. The atoms described are any hydroxyl's O, the nearest metal to any H on metal and, where electrons are trapped, the nearby metal or pair of metals whose spheres gain most s electrons in r²SCAN. Beside an H, those must also match the metals that hold the electrons in our DFT code. If that leaves no O or no metal, the most changed one is added, which is that within 4 Å whose 1s level the defect moves most, up or down. In, Ga and Zn count as bonded to O within 2.65, 2.35 and 2.5 Å, and to H within 2.45, 2.2 and 2.25, and H to O within 1.3. An initial-state shift can have the wrong sign beside a defect: in our first 450 or so defects, r²SCAN's hole added 0.4 to 1.0 eV at a hydroxyl, and took 0.3 to 1.0 eV from a metal with trapped electrons, 0.2 ± 0.1 from a hydride's metal and 0.1 ± 0.2 from an O beside a vacancy. Beside a charged defect that was alone, with no free carriers, the shifts would be roughly 0.2 eV higher for each positive charge and lower for each negative one, which can be 100% of them, and that isn't added. The few drawn atoms leave the zero of the shifts with a hole unsure by about 0.04 eV, or 8% of a shift of 0.5 eV. In five defects' cells, a cutoff of 600 eV or four k-points moved r²SCAN's shifts by at most 0.01 eV, or 2% of their mean size. Between gases, such shifts were within about 5% of those of PySCF with all electrons, though each metal had only two or three gases. No larger cell was tried, and no second code has repeated a film. Against hydroxyls' measured O 1s shifts in eight crystalline hydroxides and oxyhydroxides, r²SCAN's were 14% (0.16 eV) off on average, mostly too small, which passes our bar of 25%. LAK's and HSE06's were 12% off. In amorphous InGaZnO₄, ZnGa₂O₄ and ZnAl₂O₄, seven separations of O 1s from a metal's line, less the same in that metal's own oxide, were 92% (0.23 eV) off in r²SCAN, which misses that bar, though the sources themselves scatter by 0.1 to 0.3 eV. The shifts of metal–metal bonds in GaSe and InSe had the right sign and were 33% too small, but are too few for a test. No shift at a vacancy or a hydride was checked. Sites with no such form, which can be most of them, give no value. Two sites that lead to one form count once, and a quantity is over those that have it in all its methods. The methods share their atoms, so they can agree on a difference that is only the sample's scatter."], "members": [{"member": "In:Ga:Zn = 1:2:1, cooled at 10 K/ps", "note": "Over 4 values, with a standard error of about 0.16. In 4, the form is of a sort that usually isn't the lowest at this charge. In 1, the form leaves a lasting rearrangement of the film.", "r²SCAN": 0.04, "LAK": 0.04, "HSE06": 0.01}, {"member": "In:Ga:Zn = 2:2:1, cooled at 10 K/ps", "note": "Over 15 values, with a standard error of about 0.07. In 15, the form is of a sort that usually isn't the lowest at this charge. In 5, the form leaves a lasting rearrangement of the film. In 1, the form relaxes to another structure in HSE06."}, {"member": "In:Ga:Zn = 3:2:1, cooled at 10 K/ps", "note": "Over 16 values, with a standard error of about 0.09. In 16, the form is of a sort that usually isn't the lowest at this charge. In 1, the form relaxes to another structure in HSE06. In 4, the form leaves a lasting rearrangement of the film.", "r²SCAN": -0.08, "LAK": -0.1, "HSE06": -0.1}]}]}